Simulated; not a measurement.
{"material": "amorphous SiO₂/largely crystalline HfO₂ with an oxide layer of 50% Bi and 50% Zr", "family": "dipole layers between amorphous silica and largely crystalline hafnia", "design": {"dopant": "Bi", "codopant": "Zr", "share": 50}, "added_cations_1e14_per_cm2": {"Bi": 3.63, "Zr": 3.63}, "method": "Learned potentials made this structure. NEP89 quenched the two films, and PET-MAD relaxed them, and then, with every mass set to 25 u, melted the middle of the stack at 5000 K, held it at 3200 K for 4.5 ps, cooled it to 1400 K in 9 ps and then to 100 K, and relaxed it. r²SCAN at 500 eV (PAW, Γ point, dipole correction) then relaxed it for up to 12 steps, towards 0.12 eV/Å. Atoms tagged 0 stayed where the potentials put them, and those tagged 2 moved as one body. The undoped stacks' and crystalline oxides' values were calculated beforehand in the DFT code, with the same PAW files. A threshold shift is the vacuum step of a blank, which is the same stack with a layer of HfO₂, less this stack's.", "check_against_measurements": "This method missed its check: for six elements, differences between mean shifts were 0.32 V off, where 0.25 was allowed and predicting no change gives 0.44. That supports a large change's direction, and not its size. The other quantities are unchecked. No measured shift was compared for Bi. No measured shift was compared for Zr.", "limits": "There is no silicon channel, gate metal or fixed charge, and the layer was put at the interface by hand. The potentials have no explicit long-range electrostatics. PET-MAD's energies favour large dipoles more than r²SCAN's do, so it probably exaggerates differences between layers. The slab's free faces can set its gap. The melt's height is fixed by an assumed volume for each oxide, which the added thickness mostly repeats.", "note": "This is one small glass. Its step scatters from glass to glass by 0.6 to 1.2 V, depending on the layer, so only the mean of many is a prediction. A state's shares are as the DFT code divides it among the atoms, and another division would give other shares.", "zero_of_the_shifts": "The blank only adds HfO₂ to HfO₂, which should shift nothing, yet its vacuum step lies 0.26 ± 0.05 V from that of the stack with no layer, for an unknown cause. So the zero of these shifts is unsure by about that much, and those from the blank were mostly more negative than the measured ones.", "threshold_shift_of_all_cells_V": {"mean": -0.333, "standard_error": 0.068, "cells": 127, "mean_from_the_stack_with_no_layer": -0.069}, "r2SCAN": {"vacuum_step_hafnia_less_silica_eV": -1.234, "slab_gap_eV": 3.582, "highest_filled_state_shares": {"O": 0.96, "Si": 0.0, "Hf": 0.04, "Zr": 0.0, "Bi": 0.0}, "lowest_empty_state_shares": {"O": 0.44, "Si": 0.03, "Hf": 0.03, "Zr": 0.03, "Bi": 0.47}, "threshold_shift_V": -0.358, "largest_force_left_eV_per_angstrom": 1.303, "dopants": {"Bi": {"effective_coordination_number": 3.6, "oxygen_bond_angstrom": 2.181, "share_of_its_oxygens_on_Si": 0.44, "share_of_its_oxygens_on_Hf": 0.62}, "Zr": {"effective_coordination_number": 4.94, "oxygen_bond_angstrom": 2.054, "share_of_its_oxygens_on_Si": 0.24, "share_of_its_oxygens_on_Hf": 0.71}}, "Si_O_Si_bridges": 42, "oxygens_on_one_Si": 12, "O_O_bonds": 0}, "structure_from_the_learned_potentials": {"cell_angstrom": [10.5, 10.5, 29.0], "elements": "O O O Si O Si O Si O O O Si Si O Si O Si O O Si O O O Si Si O O O Si Si O Si O Si O Si O Si O Si O O Si O Si O O O O Si O O O O O O O O O O Si O Si O Si O O O O O Si O O O O O Hf O Hf Hf Hf Hf O O O O Hf O O Hf O O Hf O O Hf O O Hf O O O Hf O O O O Hf O Hf Hf O O O Hf O Hf O Hf O Hf O O Hf O O O O O O O O O O Hf Hf O Hf O Hf O O Hf O Zr O O O O Bi O O O Zr Bi O O O Bi O Bi O O O Zr Zr", "tags": "0001011001011100000101101101110001101010100110110100101011000011010100011111211122112121222222122211211121212212221112121112222121121121221221121111111111111111111111", "positions_angstrom": [[5.747, 2.725, 7.464], [1.735, 3.892, 5.495], [0.318, 4.396, 7.642], [6.168, 3.171, 8.971], [6.294, 5.914, 7.324], [3.508, 4.273, 10.291], [2.588, 4.834, 9.08], [0.259, 4.372, 6.014], [9.318, 0.576, 5.233], [4.203, 3.86, 14.23], [5.131, 6.697, 5.228], [0.852, 9.18, 11.802], [0.984, 5.015, 8.994], [0.419, 1.97, 11.753], [8.843, 1.992, 5.894], [10.344, 5.91, 5.611], [7.461, 5.685, 8.426], [9.013, 8.357, 5.873], [1.593, 8.544, 7.597], [5.391, 7.167, 13.292], [6.5, 4.325, 5.273], [5.656, 8.866, 9.581], [10.016, 10.091, 12.108], [5.953, 2.95, 5.875], [1.543, 8.062, 9.142], [5.472, 7.207, 11.661], [3.918, 0.04, 8.46], [0.368, 4.224, 10.294], [0.51, 7.448, 14.148], [4.24, 8.938, 8.803], [9.634, 3.344, 5.404], [9.035, 6.769, 6.075], [1.346, 0.962, 8.266], [1.168, 3.329, 11.431], [6.402, 3.164, 12.583], [6.416, 5.857, 5.694], [2.161, 9.912, 12.4], [2.049, 9.017, 6.115], [6.521, 2.035, 10.059], [10.226, 0.905, 8.297], [7.151, 6.593, 9.748], [4.352, 7.884, 7.567], [3.193, 3.701, 6.223], [0.805, 6.62, 9.155], [6.458, 7.854, 10.55], [0.735, 9.336, 5.257], [3.073, 8.229, 9.693], [3.891, 6.909, 13.819], [9.304, 1.963, 7.463], [6.707, 1.88, 11.678], [8.743, 6.346, 7.648], [9.842, 10.011, 7.57], [9.384, 7.269, 14.282], [4.4, 3.028, 5.31], [7.619, 8.618, 11.398], [3.531, 5.275, 6.704], [4.961, 4.013, 9.653], [1.221, 4.134, 12.835], [7.236, 1.981, 5.558], [2.794, 10.474, 6.222], [9.833, 9.723, 5.97], [7.792, 6.409, 5.12], [9.717, 1.012, 11.365], [8.304, 1.503, 11.943], [3.943, 6.858, 6.33], [9.639, 0.916, 9.777], [7.516, 4.09, 8.743], [0.698, 7.713, 12.513], [2.828, 7.73, 5.517], [3.059, 2.506, 7.345], [2.815, 0.906, 7.575], [5.859, 8.589, 13.89], [5.758, 7.95, 20.262], [0.174, 2.546, 17.998], [9.174, 7.937, 20.168], [1.999, 3.321, 15.992], [0.477, 5.603, 23.45], [7.247, 8.019, 18.195], [9.216, 4.032, 18.325], [0.561, 1.487, 19.71], [2.228, 8.267, 22.345], [7.476, 5.604, 23.45], [9.229, 2.735, 20.2], [5.898, 1.813, 15.209], [7.478, 6.856, 21.866], [2.218, 0.197, 20.059], [9.226, 8.267, 22.348], [5.737, 0.194, 20.108], [7.475, 4.132, 22.062], [5.724, 3.016, 22.352], [0.476, 9.382, 22.062], [9.225, 4.456, 23.877], [7.478, 0.351, 23.456], [7.474, 1.605, 21.874], [8.698, 4.492, 13.667], [0.476, 0.35, 23.456], [5.731, 9.704, 23.877], [2.226, 4.453, 23.879], [0.544, 6.748, 19.762], [0.93, 0.13, 17.874], [7.479, 9.384, 22.059], [2.169, 5.622, 19.47], [7.534, 6.716, 19.66], [7.494, 5.168, 18.275], [5.721, 1.648, 23.828], [7.53, 2.614, 18.177], [2.225, 6.896, 23.817], [6.49, 3.83, 14.506], [5.726, 6.898, 23.82], [3.975, 5.603, 23.448], [5.839, 3.958, 18.368], [3.973, 4.13, 22.06], [9.224, 9.702, 23.88], [9.228, 1.646, 23.828], [2.316, 9.308, 18.623], [0.707, 8.007, 18.213], [5.643, 9.255, 18.682], [2.224, 1.643, 23.83], [0.802, 1.549, 16.289], [5.724, 4.458, 23.874], [3.92, 1.462, 19.73], [5.76, 2.748, 20.147], [9.298, 0.522, 16.253], [2.224, 3.013, 22.355], [0.476, 6.855, 21.864], [3.977, 6.856, 21.864], [2.229, 9.701, 23.875], [0.747, 8.999, 10.192], [9.229, 6.896, 23.822], [2.652, 0.861, 15.515], [2.244, 8.079, 20.289], [0.476, 1.603, 21.873], [3.99, 10.478, 18.214], [5.382, 5.468, 19.547], [9.224, 3.015, 22.354], [3.811, 6.626, 19.792], [3.973, 1.604, 21.872], [5.729, 8.267, 22.346], [1.202, 8.685, 14.939], [3.978, 0.35, 23.455], [3.981, 9.383, 22.061], [10.038, 4.847, 16.729], [7.474, 1.297, 19.79], [0.476, 4.13, 22.062], [7.551, 1.486, 16.382], [9.25, 0.25, 19.575], [2.662, 2.975, 10.852], [10.412, 2.32, 14.738], [5.972, 0.526, 12.199], [8.425, 6.225, 12.674], [8.024, 3.293, 15.698], [6.459, 5.967, 13.744], [5.456, 4.166, 16.38], [3.86, 2.685, 15.964], [3.03, 9.586, 14.293], [3.527, 5.254, 11.57], [3.961, 7.963, 18.276], [1.217, 6.011, 14.496], [7.392, 9.828, 13.14], [4.191, 2.639, 18.018], [9.323, 9.336, 17.937], [7.023, 0.138, 17.902], [9.518, 5.47, 19.652], [2.232, 2.664, 20.205], [10.327, 4.241, 14.9], [2.928, 5.142, 13.456]]}, "structure_after_r2SCAN": {"cell_angstrom": [10.5, 10.5, 29.0], "elements": "O O O Si O Si O Si O O O Si Si O Si O Si O O Si O O O Si Si O O O Si Si O Si O Si O Si O Si O Si O O Si O Si O O O O Si O O O O O O O O O O Si O Si O Si O O O O O Si O O O O O Hf O Hf Hf Hf Hf O O O O Hf O O Hf O O Hf O O Hf O O Hf O O O Hf O O O O Hf O Hf Hf O O O Hf O Hf O Hf O Hf O O Hf O O O O O O O O O O Hf Hf O Hf O Hf O O Hf O Zr O O O O Bi O O O Zr Bi O O O Bi O Bi O O O Zr Zr", "tags": "0001011001011100000101101101110001101010100110110100101011000011010100011111211122112121222222122211211121212212221112121112222121121121221221121111111111111111111111", "positions_angstrom": [[5.747, 2.725, 7.464], [1.735, 3.892, 5.495], [0.318, 4.396, 7.642], [6.165, 3.181, 8.967], [6.294, 5.914, 7.324], [3.509, 4.312, 10.295], [2.602, 4.81, 9.045], [0.259, 4.372, 6.014], [9.318, 0.576, 5.233], [4.172, 3.748, 13.803], [5.131, 6.697, 5.228], [0.814, 9.125, 11.77], [1.001, 4.998, 8.98], [0.481, 1.93, 11.7], [8.843, 1.992, 5.894], [10.344, 5.91, 5.611], [7.461, 5.685, 8.426], [9.013, 8.357, 5.873], [1.593, 8.544, 7.597], [5.388, 7.094, 13.355], [6.5, 4.325, 5.273], [5.63, 8.815, 9.606], [10.028, 10.091, 12.121], [5.953, 2.95, 5.875], [1.53, 8.044, 9.132], [5.527, 7.18, 11.724], [3.918, 0.04, 8.46], [0.367, 4.183, 10.243], [0.386, 7.482, 14.155], [4.231, 8.932, 8.81], [9.634, 3.344, 5.404], [9.035, 6.769, 6.075], [1.346, 0.962, 8.266], [1.169, 3.328, 11.393], [6.454, 3.087, 12.48], [6.416, 5.857, 5.694], [2.174, 9.785, 12.315], [2.049, 9.017, 6.115], [6.533, 1.987, 9.977], [10.226, 0.905, 8.297], [7.117, 6.538, 9.754], [4.352, 7.884, 7.567], [3.193, 3.701, 6.223], [0.81, 6.597, 9.138], [6.461, 7.806, 10.55], [0.735, 9.336, 5.257], [3.05, 8.23, 9.689], [3.87, 6.886, 13.85], [9.304, 1.963, 7.463], [6.719, 1.787, 11.585], [8.743, 6.346, 7.648], [9.842, 10.011, 7.57], [9.264, 7.392, 14.325], [4.4, 3.028, 5.31], [7.686, 8.553, 11.305], [3.531, 5.275, 6.704], [4.974, 4.02, 9.684], [1.136, 4.173, 12.766], [7.236, 1.981, 5.558], [2.794, 10.474, 6.222], [9.833, 9.723, 5.97], [7.792, 6.409, 5.12], [9.747, 1.005, 11.353], [8.321, 1.476, 11.896], [3.943, 6.858, 6.33], [9.642, 0.887, 9.769], [7.516, 4.09, 8.743], [0.592, 7.691, 12.516], [2.828, 7.73, 5.517], [3.059, 2.506, 7.345], [2.815, 0.906, 7.575], [5.985, 8.463, 13.981], [5.24, 7.33, 19.671], [-0.284, 1.932, 17.352], [8.677, 7.313, 19.49], [1.924, 3.605, 15.346], [-0.017, 4.922, 22.866], [6.737, 7.318, 17.62], [8.705, 3.386, 17.835], [0.076, 0.811, 19.129], [1.734, 7.586, 21.762], [6.982, 4.923, 22.866], [8.806, 2.066, 19.606], [5.52, 1.543, 14.827], [6.983, 6.175, 21.283], [1.752, -0.509, 19.503], [8.732, 7.586, 21.765], [5.215, -0.501, 19.499], [6.98, 3.451, 21.479], [5.229, 2.335, 21.768], [-0.019, 8.701, 21.479], [8.731, 3.775, 23.294], [6.984, -0.33, 22.872], [6.98, 0.924, 21.291], [8.659, 4.475, 13.949], [-0.018, -0.331, 22.873], [5.237, 9.023, 23.294], [1.732, 3.773, 23.296], [0.067, 5.957, 19.134], [0.408, -0.492, 17.392], [6.985, 8.704, 21.475], [1.725, 4.913, 18.879], [6.997, 6.024, 19.137], [7.014, 4.52, 17.796], [5.227, 0.967, 23.245], [6.985, 1.944, 17.797], [1.73, 6.215, 23.234], [6.316, 3.676, 14.39], [5.232, 6.218, 23.236], [3.481, 4.922, 22.864], [5.364, 3.321, 18.02], [3.479, 3.449, 21.476], [8.73, 9.021, 23.297], [8.734, 0.965, 23.245], [1.802, 8.638, 18.036], [0.2, 7.324, 17.649], [5.13, 8.584, 18.053], [1.729, 0.963, 23.247], [0.141, 0.827, 15.741], [5.229, 3.777, 23.29], [3.408, 0.791, 19.14], [5.224, 2.043, 19.662], [8.819, 0.027, 15.519], [1.73, 2.332, 21.771], [-0.018, 6.174, 21.281], [3.482, 6.175, 21.281], [1.734, 9.02, 23.292], [0.687, 8.954, 10.166], [8.734, 6.216, 23.238], [2.205, 0.821, 15.06], [1.739, 7.366, 19.691], [-0.018, 0.922, 21.289], [3.475, 9.828, 17.574], [4.966, 4.845, 19.183], [8.73, 2.334, 21.77], [3.323, 5.98, 19.22], [3.479, 0.923, 21.289], [5.235, 7.586, 21.762], [1.102, 8.753, 14.906], [3.484, -0.33, 22.872], [3.487, 8.702, 21.478], [9.868, 4.626, 16.746], [6.973, 0.554, 19.268], [-0.018, 3.449, 21.479], [7.06, 0.967, 15.941], [8.738, -0.433, 19.032], [2.684, 3.004, 10.857], [10.168, 2.257, 14.487], [6.005, 0.417, 12.06], [8.348, 6.098, 12.817], [7.684, 2.857, 15.681], [6.364, 5.822, 13.796], [5.05, 3.859, 16.09], [3.508, 2.523, 15.476], [3.015, 9.542, 14.214], [3.426, 5.349, 11.528], [3.467, 7.286, 17.678], [1.099, 6.07, 14.498], [7.447, 9.726, 13.027], [3.749, 2.079, 17.505], [8.77, 8.518, 17.479], [6.551, -0.525, 17.306], [8.937, 4.78, 19.291], [1.725, 1.98, 19.586], [10.512, 4.116, 14.958], [2.848, 5.144, 13.443]]}, "run_times": ["melt and quench of 2 cells with the learned potential PET-MAD, 64 runs (166 atoms): 2,964 to 5,564 s each on 4 vCPUs (AMD EPYC).", "r²SCAN relaxation, 128 runs (166 atoms): 110 to 725 s each on 16 vCPUs (AMD EPYC, Intel Xeon).", "HSE06 single point, 4 runs (166 atoms): 494 to 808 s each on 16 vCPUs (AMD EPYC, Intel Xeon)."]}